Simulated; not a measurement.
{"subject": "Segregation of N as an interstitial to the coincidence interface of Si-terminated NiSi2(111) with N-terminated TiN(111)", "series": ["Guests as interstitials at the coincidence interface of Si-terminated NiSi2(111) with N-terminated TiN(111), in which the guest changes", "N as an interstitial at the interfaces of NiSi2 (fluorite), in which the other material or the faces that meet changes"], "method": "Plane-wave PAW r²SCAN in our DFT code, at a cutoff of 510 eV, with no spin–orbit coupling, zero-point energy or entropy. The periodic cell has 192 sites and one guest for every 0.88 nm² of the interface, 10.1 Å from its images. Its size is fixed, and its second interface, whose atoms are held, is 16.2 Å away across the NiSi2. The learned potential PET-MAD proposed forms at the interface from 66 starts, and from more in a second search. r²SCAN relaxed 8 of those forms, mostly the likeliest to be lowest. The perfect crystal, in a cell of 96 sites, was searched likewise. The potential also started the guest on the host's sites, with that atom pushed into a hole or onto the face, and in further holes. Forms that DFT found lower from those are included. Throughout, the perfect crystal included, the guest is an added atom. It may prefer another sort of site, which isn't compared here. A guest beside a vacancy wasn't tried, and a large one may lie lower there. Nor was it tried on the sites of the TiN or inside that, where it may lie lower. Relaxations ran to 0.015 eV/Å, looser than the program's default, on 4 k-points with a Gaussian smearing of 0.25 eV. Each energy is a single point on 27 k-points, at a smearing of 0.15 eV, with a search for lower electronic states, extrapolated to no smearing. In those the program solves a few k-points and interpolates to the rest, which isn't its default, and the search's trials take a coarser mesh. The other cells' meshes are about as dense. The other methods are such single points on r²SCAN's lowest structures, scaled to their own volume of NiSi2: PBEsol (480 eV, lengths × 1.0007) and RPBE (480 eV, lengths × 1.0174). Neighbours are an element's atoms up to 1.25 times as far as its nearest. A segregation energy is a form's energy less that of the guest's lowest form in the perfect crystal, so a negative one means that the interface binds it. Whether the guest would dissolve or precipitate isn't tested.", "known_errors": "In our tests on 6 cases at interfaces, twice the area moved the lowest segregation energy by 0.04 eV on average (8% of the mean size, and at most 0.11 eV), and the change in the work of separation by 0.07 eV on average (8% of the mean size, and at most 0.18 eV). Harder searches on other potentials found a form over 0.05 eV lower, in the bulk or at the interface, in none of 20 random cases, and on the faces in 4 of 20. None of those tests had a compound wire or SiO2. An added guest in a conducting compound has many forms. ", "lab_check": "Too few measurements could be compared to pass or fail our segregation energies at interfaces. Against the only one, a loosely measured enthalpy at Al's interface with Al₂O₃, r²SCAN bound the guest too weakly, by 57% of the measured size.", "clean_interface": {"method": "r²SCAN", "surface_cells_of_wire_and_partner": [7, 12], "angle_between_their_shortest_lattice_vectors_deg": 10.9, "wire_strain_percent": 0, "partner_principal_strains_percent": [-2.8, -2.8], "wire_thickness_A": 16.2, "partner_thickness_A": 8.8, "wire_atoms_in_a_full_layer": 21, "wire_atoms_added_at_the_interface": 3, "wires_outer_layers": [{"atoms": 24, "spacing_from_the_partners_first_layer_A": 2.59}], "pairs_across_the_interface": {"Ni-N": {"shortest_A": 3.07}, "Ni-Ti": {"shortest_A": 3.98}, "Si-N": {"shortest_A": 1.75, "within_2.18_A": {"pairs_per_nm2": 18.2, "mean_A": 1.8}}, "Si-Ti": {"shortest_A": 2.71, "within_3.25_A": {"pairs_per_nm2": 17.1, "mean_A": 2.85}}}, "a_layer_of_the_wire": "It has 3 planes, over which its values are means. The outermost plane is 1.34 Å from the partner's first layer.", "work_of_separation_J_m2": 2.69, "parted_face": "The faces keep the interface's own arrangement or number of atoms, so they aren't both perfect.", "work_of_adhesion_against_a_perfect_face_J_m2": 2.26, "work_of_parting_one_layer_within_the_wire_J_m2": 2.46, "doubts": ["Some of these results are doubtful; see the notes after them."], "found_by": "learned potentials' searches over translations and the number of the wire's formula units, with the lowest forms relaxed in r²SCAN. The orientation and termination were chosen, and the interface was kept sharp.", "antisites": "The clean interface already has Si on a site of the crystal's Ni (1.7 Å from the plane) and Ni on a site of the crystal's Si (4.1 Å from the plane). Sites here are named by their atoms in the clean cell. So a guest or vacancy in such an atom's place is really on the other sublattice, and its binding includes that antisite's removal, while the other element in its place restores the crystal's order.", "notes_on_the_results": {"doubts": ["At this strain the bare N-terminated face is metastable. "]}}, "in_the_perfect_crystal": [{"form": "interstitial", "r²SCAN": {"nearest_site_of_the_clean_cell_A": 1.4, "guest_to_neighbours_A": {"Si": [1.67, 1.67], "Ni": [1.85]}, "guest_Voronoi_volume_A3": 11.2, "largest_move_of_the_host_A": 0.4, "guest_Bader_charge_e": -2.08}}, {"form": "interstitial", "r²SCAN": {"nearest_site_of_the_clean_cell_A": 1.32, "guest_to_neighbours_A": {"Si": [1.72, 1.78, 1.92], "Ni": [1.91]}, "guest_Voronoi_volume_A3": 9.9, "largest_move_of_the_host_A": 0.5, "guest_Bader_charge_e": -2.23, "above_the_lowest_eV": 0.18}}], "at_the_interface": [{"form": "interstitial, 1.7 Å from the plane", "such_places_per_nm2": 1.14, "r²SCAN": {"nearest_site_of_the_clean_cell_A": 1.34, "guest_to_neighbours_A": {"Si": [1.69, 1.69, 1.76]}, "guest_Voronoi_volume_A3": 11.4, "largest_move_of_the_host_A": 0.7, "guest_Bader_charge_e": -2.4, "segregation_energy_eV": -1.91}}, {"form": "interstitial, 1.7 Å from the plane", "such_places_per_nm2": 1.14, "r²SCAN": {"nearest_site_of_the_clean_cell_A": 1.05, "guest_to_neighbours_A": {"Si": [1.8, 1.8, 1.84], "Ni": [2.03]}, "guest_Voronoi_volume_A3": 10.4, "largest_move_of_the_host_A": 1.07, "guest_Bader_charge_e": -2.27, "segregation_energy_eV": -1.75}}, {"form": "interstitial, 1.8 Å from the plane", "such_places_per_nm2": 1.14, "r²SCAN": {"nearest_site_of_the_clean_cell_A": 1.63, "guest_to_neighbours_A": {"Si": [1.66, 1.76], "Ni": [2.01, 2.03]}, "guest_Voronoi_volume_A3": 11.3, "largest_move_of_the_host_A": 0.33, "guest_Bader_charge_e": -2.1, "segregation_energy_eV": -1.64}}, {"form": "interstitial, 1.6 Å from the plane", "such_places_per_nm2": 1.14, "r²SCAN": {"nearest_site_of_the_clean_cell_A": 1.19, "guest_to_neighbours_A": {"Si": [1.71, 1.72, 1.79]}, "guest_Voronoi_volume_A3": 10.8, "largest_move_of_the_host_A": 0.79, "guest_Bader_charge_e": -2.36, "segregation_energy_eV": -1.49}}, {"form": "interstitial, 1.8 Å from the plane", "such_places_per_nm2": 1.14, "r²SCAN": {"nearest_site_of_the_clean_cell_A": 1.33, "guest_to_neighbours_A": {"Si": [1.7, 1.73], "Ni": [2.04, 2.06]}, "guest_Voronoi_volume_A3": 11.0, "largest_move_of_the_host_A": 0.39, "guest_Bader_charge_e": -2.09, "segregation_energy_eV": -1.47}}, {"form": "interstitial, 1.7 Å from the plane", "such_places_per_nm2": 1.14, "r²SCAN": {"nearest_site_of_the_clean_cell_A": 1.43, "guest_to_neighbours_A": {"Si": [1.67, 1.71], "Ni": [2.03, 2.24]}, "guest_Voronoi_volume_A3": 11.1, "largest_move_of_the_host_A": 0.26, "guest_Bader_charge_e": -2.1, "segregation_energy_eV": -1.43}}], "lowest_form": {"segregation_energy_eV": {"r²SCAN": -1.91, "PBEsol": -1.93, "RPBE": -1.86}, "agreement": "The methods agree on the sign. In r²SCAN, PBEsol and RPBE the interface binds the guest. They span 0.07 eV, or 4% of the largest.", "second_code": "On the same structures and the relaxations' k-points, VASP's r²SCAN differs from our DFT code's by +0.054 eV, or 2.8% of the value."}, "cohesion": {"method": "The cell is parted between its two materials by 13 Å of vacuum, with a dipole correction, and relaxed. The change in the work of separation is the guest's energy on the faces less that in its lowest form at the interface (Rice and Wang's measure), so a positive one strengthens it and a negative one embrittles it. This is ideal brittle parting, with no plasticity, and it matters only as far as the guest gathers there. r²SCAN relaxed 9 of the potential's forms on the faces. The two materials stay joined at the cell's second interface.", "lab_check": "This sort missed its lab check, of the sign of a guest's effect on adhesion. With the guest in the lowest form that counted on either face, r²SCAN (in some cases r²SCAN+rVV10) had the right sign in 12 of 13 cases where it lowers a measured adhesion, and in 6 of 11 where it raises one (3 of 11 before we found values on oxides' faces unsound, and stopped counting them). With the guest kept on the wire's face those were 9 of 13 and 9 of 11. Most of the measurements are loose, and a bare face can be far more reactive than a real one.", "doubts": ["Some of these results are doubtful; see the notes after them."], "with_the_guest_on_the_face_of_the_wire": {"form": "added, in the outermost plane of the face of NiSi2", "r²SCAN": {"guest_to_neighbours_A": {"Si": [1.78, 1.78, 1.79]}, "largest_move_of_the_host_A": 0.24, "guest_Bader_charge_e": -2.33, "change_in_work_function_eV": -0.24, "segregation_energy_eV": -2.46}, "change_in_work_of_separation_eV_per_guest": {"r²SCAN": -0.55, "PBEsol": -0.39, "RPBE": -0.34}, "at_this_coverage": {"r²SCAN": {"J_m2": -0.1, "percent_of_the_clean_work": -3.7}}, "agreement": "The methods agree on the sign. In r²SCAN, PBEsol and RPBE it lowers the work of separation of the interface. They span 0.21 eV, or 38% of the largest."}, "with_the_guest_on_the_face_of_the_other_material": {"form": "added, 2.2 Å beyond the outermost plane of the face of TiN", "r²SCAN": {"guest_to_neighbours_A": {"N": [1.09]}, "largest_move_of_the_host_A": 1.1, "guest_Bader_charge_e": 0.16, "change_in_work_function_eV": -0.91, "segregation_energy_eV": -1.16}, "change_in_work_of_separation_eV_per_guest": {"r²SCAN": 0.75, "PBEsol": 0.43, "RPBE": 0.2}, "at_this_coverage": {"r²SCAN": {"J_m2": 0.14, "percent_of_the_clean_work": 5.1}}, "agreement": "The methods agree on the sign. In r²SCAN, PBEsol and RPBE it raises the work of this parting, which isn't the easiest. They span 0.55 eV, or 73% of the largest."}, "notes_on_the_results": {"doubts": ["Relaxed again without the guest, the host of the form on the NiSi2 ends in another form, 0.17 eV below the clean parted cell in r²SCAN. The guest's energies there count from that host. If it takes that form only once the guest has gone, they're too high by as much.", "The clean NiSi2 parts more easily within itself, so this isn't where the joint would break, and its own atoms may also gain by staying on the other face.", "So its faces are metastable, and the value of a guest that disturbs them is unsure by up to about 1.0 eV."]}}, "structure": {"about": "The lowest form at the interface, relaxed in r²SCAN, in Å, from the guest outwards. The interface is normal to z.", "cell": [[9.52, 3.298, 0.0], [-7.616, 6.596, 0.0], [-0.016, -0.353, 24.929]], "atoms": "N 0.00 0.00 0.00; Si 0.59 -1.44 0.65; Si 0.11 1.57 0.62; Si -0.87 -0.51 -1.44; N 0.16 1.55 2.34; N 1.19 -1.33 2.33; Ni -1.38 2.64 -0.65; Si 2.66 -0.30 -1.46; Si -2.89 0.98 -0.34; Ni 0.87 -1.52 -2.65; Ni 2.53 1.87 -0.53; Ni -2.88 -1.27 -0.65; N -1.85 -0.70 2.53; Ni 2.31 -2.27 -0.53; Si -1.11 -3.00 0.75; Si 0.78 3.05 -1.29; Ti -0.21 -0.10 3.53; Si -1.13 1.96 -2.82; Si -3.21 -1.15 1.52; Si 2.57 -2.37 1.57; Ni -1.10 -0.20 -3.67; Si 0.72 -3.56 -1.44; N 3.14 0.92 2.37; N -0.86 -3.36 2.45; Si 2.71 1.87 -2.79; N -2.80 2.10 2.55; Ti 1.80 2.11 3.39; Si -2.99 -1.40 -2.90; Si 0.85 0.72 -4.37; Ti -1.13 2.66 3.47; Si 4.32 -0.09 1.46; Ti 2.66 -0.57 3.68; Ni 2.82 -0.23 -3.75; Ti 0.72 -2.89 3.64; Si -4.18 1.55 1.58; Ni 0.83 2.94 -3.66; Ti -2.96 0.48 3.77; Ti -2.06 -2.34 3.69; Ni 4.69 -1.22 -0.50; Ni -1.12 -4.70 -0.61; N 3.92 -1.65 2.42; Si -3.46 3.26 -1.32; N 2.17 3.81 2.28; N 1.40 0.50 4.78; N -4.44 -0.04 2.35; Si -0.96 -2.43 -4.30; N -1.38 1.02 4.85; Si -4.99 -0.43 -1.20; N -0.49 -1.75 4.84; Si -3.02 0.84 -4.32; Ni 0.81 -3.77 -3.76; Ni -5.10 1.76 -0.57; Si 4.67 -1.28 -2.83; Si 2.60 -2.44 -4.33; Si -1.09 -4.73 -2.88; Ni -3.06 3.08 -3.63; N 0.50 3.20 4.76; N 2.35 -2.27 4.86; Si -4.95 1.82 -2.86; Ti 0.81 4.82 3.50; Si -1.05 -0.28 -5.93; N -3.35 -1.20 4.92; Si -1.09 4.09 -4.36; Ti 4.57 1.61 3.70; Ni -4.91 -0.36 -3.66; Ti 0.17 1.56 6.02; N 5.76 0.58 2.32; Ti 1.10 -1.20 6.07; Ti 3.71 -3.35 3.82; Ti -1.76 -0.66 6.12; N 3.31 2.69 4.83; N -5.35 2.70 2.40; N 4.29 -0.08 4.85; Si 4.69 0.78 -4.45; Si 2.75 -0.29 -5.99; N 0.45 -4.49 4.84; Si 6.54 -0.18 -1.27; Si 0.85 2.97 -5.95; N -4.29 1.58 4.92; Ti 5.60 -1.21 3.66; Ti 3.00 1.05 6.05; Ni 0.85 0.80 -6.77; Si 6.58 -2.14 0.62; Ti -2.65 2.11 6.12; Ti -5.91 1.01 3.63; Si 0.84 -3.61 -6.00; Ti -0.82 -3.40 6.13; Si -7.06 0.67 0.51; Ni -1.06 -2.48 -6.72; Si -3.02 3.04 -5.91; N -0.16 -0.06 7.30; Ni -2.99 0.82 -6.64; Ti 2.09 3.78 6.08; Ti 3.98 -1.73 6.09; N 6.77 -2.24 2.36; Ti 2.05 -3.93 6.12; Ni 6.60 -0.28 -3.69; Ti -4.60 -0.05 6.14; Si 0.82 -1.39 -7.51; Ni 2.72 -2.48 -6.76; Si -4.89 -0.32 -5.95; N 5.30 -2.84 4.88; N 2.69 -0.62 7.25; Si -1.09 1.89 -7.46; N 1.77 2.16 7.32; N 0.73 -2.82 7.34; N -1.07 2.66 7.36; Ni -1.06 4.08 -6.71; N -3.01 0.47 7.37; N -2.08 -2.31 7.38; Si -2.96 -1.36 -7.47; Si -6.81 0.71 -4.45; Si 2.75 1.89 -7.53; Ni 4.67 0.79 -6.79; Ti 5.86 0.48 6.13; Ti 1.52 0.52 8.47; N 7.14 -0.68 4.87; Ti -1.37 1.05 8.60; Ti -0.53 -1.64 8.62; N 4.61 1.57 7.32; N 3.64 -3.39 7.32; Si 6.58 -0.29 -5.96; Si -1.07 -4.69 -7.49; Si 4.66 -1.42 -7.50; Ti 2.28 -2.21 8.50; Si -4.87 1.90 -7.48; Si 0.85 0.80 -9.09; Ti 0.53 3.17 8.66; N 5.58 -1.24 7.35; Ti -3.33 -1.25 8.62; Ti 6.82 -2.30 6.11; Si -1.09 -2.48 -9.06; Ti 4.26 -0.20 8.48; N -5.89 1.04 7.38; Si -2.98 0.81 -8.99; Ni -6.78 0.78 -6.79; Ti 3.43 2.67 8.63; Ti 0.49 -4.40 8.68; N 1.09 -1.05 9.65; Ti -4.34 1.60 8.61; Si 2.73 -2.48 -9.08; N 0.29 1.48 9.79; Ni 0.79 -1.38 -9.84; Si -1.07 4.08 -9.05; Ni -1.10 1.86 -9.77; N -1.81 -0.54 9.87; N 3.14 0.97 9.65; Si 4.65 0.79 -9.10; N -0.85 -3.30 9.72; Ni -2.99 -1.34 -9.78; Ni 2.77 1.92 -9.85; N -2.73 2.01 9.87; Ti 5.19 -2.92 8.62; N 3.87 -1.82 9.66; N 2.08 -3.77 9.82; Si -1.10 -0.30 -10.68; N -4.48 -0.07 9.88; Si 2.74 -0.30 -10.56; Ni -1.08 -4.68 -9.83; Si 0.81 2.96 -10.53; Ni 4.66 -1.44 -9.83; Si 0.79 0.17 10.96; Ni -4.83 1.91 -9.78; Si 0.89 -3.59 -10.54; Si -3.00 0.47 10.76; Ti 7.07 -0.66 8.68; N 8.41 -1.74 7.40; Si -6.77 0.81 -9.09; N 5.73 0.40 9.82; Si -2.94 2.98 -10.68; Si 2.98 -2.70 10.97; Si -4.87 -0.25 -10.68; Si 4.35 0.63 10.96; Si -1.01 -2.95 11.40; Ni -1.16 -0.68 11.94; Si -1.03 3.89 11.40; N 6.79 -2.38 9.72; N -7.37 0.47 9.72; Si -1.09 1.83 -12.15; Si 0.85 -1.42 -12.23; Si 6.52 -0.24 -10.54; Ni 2.72 -0.64 12.16; Ni 0.73 2.63 12.20; Ni -2.93 2.62 11.94; Si -3.05 -1.33 -12.14; Si 2.69 1.91 -12.22; Ni 0.88 -4.00 12.18; Ni -4.92 -0.57 11.94; Si 4.66 -1.35 -12.22; Si -4.80 1.94 -12.14; Si -6.96 0.44 11.40; Ni 6.54 -0.55 12.18; Si 8.45 -1.38 -12.17"}, "run_times": ["relaxations with the learned potential PET-MAD, which propose the guest's sites, 4 runs (96 to 192 atoms): 152 to 614 s each on 16 vCPUs (AMD EPYC, Intel Xeon).", "r²SCAN relaxation in our DFT code, 18 runs (96 to 193 atoms): 94 to 1,221 s each on 8 vCPUs (AMD EPYC, Intel Xeon).", "r²SCAN single point, with a search for lower electronic states, in our DFT code, 3 runs (96 to 97 atoms): 388 to 599 s each on 8 vCPUs (AMD EPYC).", "PBEsol stresses of the perfect crystal, for its lattice, in our DFT code (3 atoms): 6 s on 16 vCPUs (AMD EPYC).", "PBEsol single point, with a search for lower electronic states, in our DFT code, 2 runs (96 to 97 atoms): 231 to 238 s each on 8 vCPUs (AMD EPYC, Intel Xeon).", "RPBE stresses of the perfect crystal, for its lattice, in our DFT code (3 atoms): 6 s on 16 vCPUs (AMD EPYC).", "RPBE single point, with a search for lower electronic states, in our DFT code, 2 runs (96 to 97 atoms): 277 to 299 s each on 8 vCPUs (AMD EPYC).", "r²SCAN single point, with a search for lower electronic states, in our DFT code, 8 runs (192 to 193 atoms): 48 to 105 s each on one H100.", "r²SCAN single point, with a search for lower electronic states, in our DFT code, 4 runs (193 atoms): 779 to 1,254 s each on 16 vCPUs (AMD EPYC, Intel Xeon).", "PBEsol single point, with a search for lower electronic states, in our DFT code, 7 runs (192 to 193 atoms): 30 to 74 s each on one H100.", "RPBE single point, with a search for lower electronic states, in our DFT code, 7 runs (192 to 193 atoms): 27 to 49 s each on one H100.", "r²SCAN relaxation in our DFT code, 12 runs (192 to 193 atoms): 20 to 36 s each on one H100.", "r²SCAN relaxation in our DFT code, 6 runs (192 to 193 atoms): 397 to 1,839 s each on 16 vCPUs (AMD EPYC, AMD EPYC 9755, Intel Xeon)."]}